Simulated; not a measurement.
{"formula": "Ti8CO4", "space_group": "P-4m2", "property": "orbital make-up of the electronic states", "method": {"name": "r²SCAN, with Löwdin's projections of the states", "program": "our DFT code", "known_error": "In our tests on 61 crystals, our DFT code and VASP agreed within 0.05 eV on a centre and 1 point on a share nine times in ten, but another choice of orbitals often changes a share by 10 to 60% of itself, and typically moves a centre by 0.1 eV, or by 0.3 for an early metal's d and 0.7 for a metal's p."}, "notes": ["Our DFT code projects the states on free atoms' orbitals, made orthogonal by Löwdin's method, and our own script averages over energy, so counts and shares are approximate.", "A shell's centre is the mean energy of the middle 80% of its filled states, over all its element's atoms, and its marks are the means around their 10% and 90% points. Its count includes its share of the bonds, so a formally empty shell has one too.", "What a shell has below the lowest energy that is counted, as in the 2s bands of N, O and F, is left out, so its count can be short.", "Energies are from the Fermi level, and states are counted down to −12 eV. A shell may have gaps between its marks, so its centre is a mean and needn't be a level. Weight in a distant band can pull a mark far out, and the centre too.", "Densities of states are of both spins, and are converged to about 5%, except beside narrow peaks and in dips. Those at the Fermi level are averaged over about 0.1 eV, so beside a steep edge they take in its tail.", "The rest of the states lies in shells that aren't named, such as most elements' outer s, or in no orbital, as between the atoms. Most metals' empty p shells aren't projected on, so their neighbours' counts and shares take in part of that weight."], "structure": {"cell": {"a": 4.23, "c": 8.37}, "sites": [["Ti", "2e", 0, 0, 0.2499], ["Ti", "2f", 0.5, 0.5, 0.2564], ["Ti", "2g", 0, 0.5, 0.0033], ["Ti", "2g", 0, 0.5, 0.5003], ["C", "1a", 0, 0, 0], ["O", "1b", 0.5, 0.5, 0], ["O", "1c", 0.5, 0.5, 0.5], ["O", "2g", 0, 0.5, 0.2509]], "relaxed_in": "r²SCAN", "starting_structure": "a calculated one, made by putting other elements into a structure from the Materials Project or the Crystallography Open Database and relaxing it with the learned potential PET-OMat"}, "values": {"filled_shells": {"Ti 3d": {"electrons_per_atom": 2.8, "centre_eV": -2.24, "lower_mark_eV": -7.6, "upper_mark_eV": -0.3}, "C 2p": {"electrons_per_atom": 3.4, "centre_eV": -4.02, "lower_mark_eV": -5.3, "upper_mark_eV": -2.3}, "O 2p": {"electrons_per_atom": 4.9, "centre_eV": -7.63, "lower_mark_eV": -8.6, "upper_mark_eV": -6.4}}, "states_at_the_fermi_level_per_eV_per_atom": 0.71, "mean_states_per_eV_per_atom_in_ranges_from_the_fermi_level": {"−1.5 to 0 eV": 0.62, "−0.3 to 0 eV": 0.63, "0 to 0.3 eV": 0.57, "0 to 1.5 eV": 0.75}, "shares_at_the_fermi_level_percent": {"Ti 3d": 90, "O 2p": 4, "C 2p": 2, "the rest": 5}, "states_at_the_fermi_level_per_eV_per_atom_of_its_element": {"Ti 3d": 1.04, "C 2p": 0.15, "O 2p": 0.09}}, "ground_state": {"method": "r²SCAN", "program": "our DFT code", "energy_above_hull_meV_per_atom": 106, "magnetic_order": "none"}, "notes_on_the_results": {"notes": ["Within 1.5 eV of the Fermi level the density of states, per eV and atom and averaged over about 0.1 eV, is highest (1.21) at the upper end of that range. Within 1.5 eV of the Fermi level it is lowest (0.44) at +0.25 eV."]}, "run_times": {"this_property": ["Our DFT code, r²SCAN single point with density of states (13 atoms, 405 k-points, 2,048-point k-mesh for the density of states): 29 s on 16 vCPUs (AMD EPYC)."]}}